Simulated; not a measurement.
{"formula": "Cs3LaSb2O6", "space_group": "P-3m1", "property": "electric field gradients and quadrupole couplings", "method": {"name": "r²SCAN", "program": "dft", "known_error": "In our tests on 74 crystals, 83 quadrupole couplings of various elements lay typically 10% from the measured ones, and within 25% four times in five, though small ones can be far off."}, "notes": ["The gradients are for atoms at rest. Vzz is the tensor's principal value of largest size. A coupling is the size of eQVzz/h, for the isotope's tabulated quadrupole moment Q (Stone, IAEA, INDC(NDS)-0833, 2021). A site's number counts its element's sites in the structure's order.", "Spin–orbit coupling is left out, which can move the gradients at and beside Sb. In our tests it moved some heavy elements' by next to nothing, and Bi's in Bi₂Se₃ by over half.", "The remaining notes are on the crystal's structure and ground state.", "The gap in r²SCAN is typically 20 to 30% too narrow, by our tests."], "structure": {"cell": {"a": 6.403, "c": 7.954}, "sites": [["Cs", "1a", 0, 0, 0], ["Cs", "2d", "1/3", "2/3", 0.3327], ["La", "1b", 0, 0, 0.5], ["Sb", "2d", "1/3", "2/3", 0.7914], ["O", "6i", 0.1784, 0.8216, 0.6772]], "relaxed_in": "r²SCAN", "starting_structure": "a calculated one from the Alexandria database"}, "values": {"sites": {"Cs1": {"Vzz_1e21_V_per_m2": -13.9, "asymmetry": 0.0, "isotope": "133Cs", "quadrupole_coupling_size_MHz": 1.15, "highest_NQR_line_MHz": 0.246}, "Cs2": {"Vzz_1e21_V_per_m2": 9.08, "asymmetry": 0.0, "isotope": "133Cs", "quadrupole_coupling_size_MHz": 0.753, "highest_NQR_line_MHz": 0.161}, "La": {"Vzz_1e21_V_per_m2": 0.51, "asymmetry": 0.0, "isotope": "139La", "quadrupole_coupling_size_MHz": 2.52, "highest_NQR_line_MHz": 0.54}, "Sb": {"Vzz_1e21_V_per_m2": -29.2, "asymmetry": 0.0, "Vzz_axis": "along c", "isotope": "121Sb", "quadrupole_coupling_size_MHz": 383, "highest_NQR_line_MHz": 115}, "O": {"Vzz_1e21_V_per_m2": 7.78, "asymmetry": 0.05, "isotope": "17O", "quadrupole_coupling_size_MHz": 4.82, "highest_NQR_line_MHz": 1.44}}}, "ground_state": {"method": "r²SCAN", "program": "dft", "energy_above_hull_meV_per_atom": 0, "magnetic_order": "none"}, "notes_on_the_results": {"notes": ["By Löwdin's projections, Sb's p orbital along the axis of Vzz holds 0.97 electrons, and the two across it 0.58 each on average. These counts move charge from anions to cations, so they compare only between sites with like neighbours, and to about 0.03 electron. In our tests such counts followed large changes of a gradient, but not always those of about 10%."]}, "run_times": {"this_property": ["r²SCAN single point with electric field gradients (12 atoms, 144 k-points): 25 s on 4 vCPUs (Intel Xeon).", "r²SCAN single point (12 atoms, 144 k-points): 17 s on 4 vCPUs (Intel Xeon).", "Together these used 2.8 vCPU-minutes."]}}